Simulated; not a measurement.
{"formula": "Rb2Ag4S3", "space_group": "C2/m", "property": "point defect", "of": {"defect": "interstitial H"}, "method": {"name": "DD-RSH-CAM supercell at one k-point, with the atoms held where r²SCAN left them after a search in PBEsol, and corrected for its size", "program": "VASP 6.6.1, with our DFT code for the band gap and the permittivities, and pydefect 0.10.1 for the correction", "known_error": "Hydrogen's levels were 0.13 eV from measured ones on average in eight semiconductors."}, "notes": ["Only its likeliest places were calculated, so a lower one may have been missed. Only the nearest neighbours are listed, so longer bonds may be left out.", "The remaining notes are on the crystal's structure and ground state.", "r²SCAN puts Cu's and Ag's filled d levels too high, so such a compound's gap is typically 0.6 to 1.1 eV too narrow, and can close."], "caution": "Some of these results are doubtful; see the notes after them.", "structure": {"cell": {"a": 18.093, "b": 4.3, "c": 11.851, "beta": 108.39}, "sites": [["Rb", "4i", 0.1688, 0, 0.3407], ["Rb", "4i", 0.3113, 0, 0.1581], ["Ag", "4i", 0.0841, 0, 0.5833], ["Ag", "4i", 0.0873, 0, 0.0079], ["Ag", "4i", 0.4813, 0, 0.8688], ["Ag", "4i", 0.4882, 0, 0.6258], ["S", "4i", 0.0324, 0, 0.7742], ["S", "4i", 0.347, 0, 0.8929], ["S", "4i", 0.3614, 0, 0.4596]], "relaxed_in": "r²SCAN", "starting_structure": "a calculated one from the Materials Project"}, "values": {"host_band_gap_eV": 1.39, "stable_charges": [1, -1], "transition_levels": [{"charges": "+1/-1", "above_valence_band_eV": 1.18, "below_conduction_band_eV": 0.22}]}, "ground_state": {"method": "r²SCAN", "program": "our DFT code", "energy_above_hull_meV_per_atom": 1, "magnetic_order": "none"}, "notes_on_the_results": {"notes": ["Those differ slightly, which adds to the error of any difference between the runs, and can by itself fail a check.", "Charges from +1 to −1 were calculated, in a supercell of 54 atoms whose images lie 11.1 Å apart. There, at one mean-value k-point, away from Γ, VASP relaxed twelve defect structures with PBEsol, and then, with r²SCAN, the best at each charge that the defect held. A relaxation stops, often at its first step in the second functional, once it is predicted to gain under 4 meV more in the first or 8 meV in the second, and that gain is counted. One that runs out of steps may have up to 50 meV left. The size correction (after Kumagai and Oba) uses a static permittivity of 8 to 22 by axis, from our DFT code's perturbation theory with r²SCAN. That functional gives this crystal a direct gap of only 0.44 eV, so the permittivity is a rough one, from a coarse k-mesh that avoids the points of high symmetry.", "VASP then ran DD-RSH-CAM on three of the defect's structures and on the perfect cell, with the atoms held. Those are the states that were stable in r²SCAN or might become so, and the hybrid hasn't tested any other charge. The valence-band top is the perfect cell's highest level, moved by r²SCAN's step from its k-point to the true top, and the gap of 1.4 eV is DD-RSH-CAM's by our DFT code. DD-RSH-CAM's share of exact exchange falls from 100% at short range to 16% at long range, which is the inverse of the crystal's electronic permittivity, and is half way between at 0.4 Å.", "As the Fermi level rises through the gap, the defect's charge goes from +1 to −1. (+1/−1) lies 1.18 eV above the valence-band top and 0.22 eV below the conduction-band bottom. It takes more than one electron at once (negative U), and there the charge 0 lies 0.20 eV higher by a hydrogen-like estimate.", "Counting from the valence-band top, the study from r²SCAN's energies, in HSE06's gap of 0.9 eV, has (+1/−1) at 0.78 eV. That puts (+1/−1) 0.16 eV below HSE06's conduction-band bottom.", "At a charge of +1, it has 1 S at 1.38 Å. At a charge of −1, it has 4 Ag at 1.85 to 1.99 Å."]}, "run_times": {"this_property": ["Our DFT code, r²SCAN DFPT permittivity and Born charges with their ground state (18 atoms, 120 k-points, further k-points of its own for the field's response): 3.2 min on 16 vCPUs (AMD EPYC).", "Our DFT code, RPA@r²SCAN dielectric matrix at one q-point with its ground state (18 atoms, 3 k-points, 1,825 empty bands, 150 eV screening cutoff): 68 s on 16 vCPUs (AMD EPYC).", "Our DFT code, DD-RSH-CAM single point (18 atoms, 60 k-points): 5.1 min on 32 vCPUs (Intel Xeon).", "Our DFT code, r²SCAN single point (18 atoms, 24 k-points): 15 s on 4 vCPUs (AMD EPYC).", "Our DFT code, HSE06 single point, 2 runs (18 atoms, 60 k-points): 3.3 to 4.1 min each on 32 vCPUs (AMD EPYC).", "Our DFT code, r²SCAN single point with band energies (18 atoms, 60 k-points, bands at 4 k-points): 25 s on 4 vCPUs (AMD EPYC).", "Our DFT code, r²SCAN DFPT permittivity and Born charges with their ground state (18 atoms, 25 k-points): 4.7 min on 16 vCPUs (AMD EPYC).", "Our DFT code, r²SCAN DFPT Γ-point phonons with their ground state (18 atoms, 25 k-points): 23 min on 16 vCPUs (AMD EPYC).", "pydefect, finite-size charge corrections, 14 runs: 2 to 3 s each on 4 vCPUs (AMD EPYC), summing to 32 s.", "Its runs, timed or not, include those on the perfect crystal, and the semilocal search for the defect's structures."]}}